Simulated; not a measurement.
{"formula": "CaEuTe2", "space_group": "R-3m", "property": "Bader charges", "method": {"name": "r²SCAN+rVV10, with Bader's analysis of the density", "program": "our DFT code", "known_error": "In our tests on over 100 crystals, our DFT code's and VASP's mean charges of an element differed by 0.01 e in the median, and by about 0.3 e at most, in perchlorates, where our DFT code's match a calculation with all the electrons."}, "notes": ["A Bader charge is not an oxidation state: in a salt it's usually smaller, and in an alloy it also counts how the atoms share the space.", "Our own script averages the atoms' charges, and gives any maximum of the density on a bond between two like atoms of a non-metal or metalloid to those atoms.", "Electrons between the atoms, as in an electride, count as an atom's unless the density has a maximum there.", "The values leave out spin–orbit coupling.", "The remaining notes are on the crystal's structure and ground state.", "r²SCAN can make the volume of a compound of divalent Eu 5% too small."], "caution": "The crystal's structure or ground state is in some doubt; see the notes after the results.", "structure": {"cell": {"a": 4.55, "c": 22.297}, "sites": [["Ca", "3a", 0, 0, 0], ["Eu", "3b", 0, 0, 0.5], ["Te", "6c", 0, 0, 0.2526]], "relaxed_in": "r²SCAN+rVV10", "starting_structure": "a calculated one from the Alexandria database"}, "values": {"mean_charges_e": {"Ca": 1.47, "Eu": 1.4, "Te": -1.44}, "mean_basin_volumes_Å3": {"Ca": 14.9, "Eu": 21.8, "Te": 48.3}}, "ground_state": {"method": "r²SCAN+rVV10", "program": "our DFT code", "energy_above_hull_meV_per_atom": 7, "magnetic_order": "ferromagnetic", "kind_of_order_is_decided_in_this_method": false}, "notes_on_the_results": {"notes": ["The remaining notes are on the crystal's structure and ground state.", "The magnetic order is undecided, since the lowest states are too close to rank with confidence.", "r²SCAN puts europium's filled 4f states too high, which often closes a gap, and then makes its magnetic order unreliable. In that functional the crystal's electrons nearly fill whole bands, so the real one may well be a semiconductor.", "Spin–orbit coupling takes the ground state's density of states at the Fermi level from 0.11 to 1.06 per eV per atom. So large a change may come from a sharp peak, and is then unreliable.", "r²SCAN+rVV10 can choose the wrong magnetic order in a metal."]}, "run_times": {"this_property": ["Our DFT code, r²SCAN+rVV10 single point with Bader charges (4 atoms, 1,936 k-points, spin-polarised): 44 s on 16 vCPUs (Intel Xeon)."]}}